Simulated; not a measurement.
{"material": "amorphous Si₇₈Al₂₂ oxynitride with 60% N", "family": "silicate glasses and oxynitrides", "design": {"base": "Si", "second": "Al", "second_percent": 22, "third": null, "third_percent": 0, "fourth": null, "fourth_percent": 0, "nitrogen": 60}, "nominal_atomic_percent": {"Al": 8.97, "N": 35.55, "O": 23.7, "Si": 31.79}, "method": "One cell of this glass, which learned potentials quenched from the melt and DFT then relaxed. One cell's values scatter about the glass's. Springs kept the hot anions from pairing. So fast a quench leaves more disorder than a real glass has, and the composition may really crystallise or unmix. VASP then calculated the cells in r²SCAN+rVV10 at one k-point, without spin. A learned potential proposes how the ions follow a strain or a field, and directions in which it slides are pinned. That can leave one cell's modulus a fifth too high. The moduli are Voigt's averages, an upper bound. Neighbours are counted within 1.32 times the cation's usual distance to its three nearest anions, and their means are over the cations. The mean bond length averages each kind of bond's median. The formation energy is from the elements' crystals and molecules, with no correction. The electrons' responses are plain r²SCAN's. The spectrum is of independent electrons on a finer mesh, with the empty bands raised by HSE06's shift. Tauc's line is fitted where α is 30,000 to 200,000 per cm, and no gap is given where it ends well below the cells' lowest transitions. The index is at 633 nm, from ε∞ in a finite field, with that spectrum's dispersion.", "check_against_measurements": {"summary": "Against measurements on dense films and bulk glasses of oxides and oxynitrides, this method's mean error, and its root-mean-square error in a change, were: density 1% low and 5% (45 cases); Young's modulus 18% low and 21% (29 cases); index 1% high and 3% (34 cases); dielectric constant κ 3% low and 37% (76 cases); Tauc gap 13% low and 23% (31 cases, and 1 with no value). Over amorphous materials of all sorts, they were 1% high and 2% for 50 bond lengths, and 1% high and 13% for 53 coordination numbers. No formation energy or thermal conductivity was compared.", "properties": {"density": {"bar": "met", "least_change_taken_as_resolved": "12%"}, "Young's modulus": {"bar": "missed, with an error in a change of 21% (23% among films), against a bar of 11% and 64% for predicting no change", "least_change_taken_as_resolved": "26%"}, "refractive index": {"bar": "missed, with an error in a change of 4.1% among films, against a bar of 3.5% and 19% for predicting no change", "least_change_taken_as_resolved": "7%"}, "dielectric constant κ": {"bar": "missed, with an error in a change of 37% (45% among films), against a bar of 15% and 90% for predicting no change", "least_change_taken_as_resolved": "57%"}, "Tauc gap": {"bar": "missed, with an error in a change of 23%, against a bar of 9% and 39% for predicting no change", "least_change_taken_as_resolved": "26%"}, "mean bond length": {"bar": "missed, with an error in a change of 2.7% among films, against a bar of 2% and 22% for predicting no change", "least_change_taken_as_resolved": "4%"}, "mean coordination number": {"bar": "missed, with an error in a change of 13% (15% among films), against a bar of 10% and 69% for predicting no change", "least_change_taken_as_resolved": "17%"}}}, "atoms_in_the_cell": {"Al": 9, "N": 35, "O": 23, "Si": 31}, "density_g_per_cm3": 2.98, "youngs_modulus_gpa": 194.34, "mean_coordination": 4.05, "mean_bond_length_angstrom": 1.753, "formation_energy_ev_per_atom": -1.792, "static_dielectric_constant": 8.478, "refractive_index": 1.872, "tauc_gap_ev": 5.337, "bulk_modulus_gpa": 113.617, "shear_modulus_gpa": 79.981, "electronic_dielectric_constant": 3.427, "hse06_gap_between_levels_at_gamma_ev": 4.698, "failures": [], "structure_from_the_learned_potential": {"cubic_cell_side_angstrom": 10.332, "positions_angstrom": {"Al": [[5.754, 0.617, 6.84], [0.067, 9.912, 10.121], [6.981, 8.665, 9.81], [4.797, 0.131, 2.166], [7.774, 2.318, 6.469], [3.526, 6.503, 8.832], [7.821, 5.436, 9.529], [0.298, 9.226, 2.387], [6.958, 4.569, 4.075]], "N": [[3.053, 7.1, 0.133], [9.734, 4.299, 5.778], [3.535, 3.42, 3.108], [9.892, 7.457, 2.463], [1.221, 3.194, 7.49], [4.192, 4.265, 7.84], [6.061, 5.185, 5.672], [9.511, 10.195, 1.371], [8.881, 2.596, 7.832], [5.318, 1.196, 3.753], [3.481, 7.511, 4.84], [3.5, 1.342, 1.284], [7.837, 1.465, 10.198], [0.505, 6.578, 4.785], [3.809, 8.857, 2.251], [1.995, 5.599, 8.51], [10.113, 4.498, 2.991], [4.211, 9.99, 6.787], [7.341, 0.543, 5.708], [9.539, 4.991, 8.662], [0.99, 0.607, 6.483], [6.205, 9.955, 8.551], [0.832, 5.377, 0.614], [4.345, 7.666, 7.731], [5.086, 1.926, 9.56], [6.037, 2.574, 7.089], [3.765, 9.7, 9.794], [7.842, 2.966, 4.636], [8.04, 6.185, 4.29], [6.371, 10.205, 0.989], [3.555, 4.407, 0.893], [2.232, 6.39, 2.655], [9.336, 8.876, 6.894], [1.864, 8.154, 6.575], [4.929, 6.265, 2.513]], "O": [[4.138, 3.091, 5.49], [5.747, 7.632, 0.16], [2.481, 5.266, 6.02], [1.003, 9.716, 8.601], [1.443, 9.206, 0.913], [2.633, 1.582, 8.798], [7.361, 5.766, 0.888], [0.824, 9.844, 3.941], [8.483, 6.403, 6.662], [2.695, 1.222, 4.402], [0.151, 1.415, 9.38], [0.16, 2.045, 4.309], [6.092, 3.987, 2.706], [7.669, 7.167, 8.839], [6.574, 4.311, 9.098], [1.288, 2.821, 1.441], [7.075, 7.866, 2.393], [8.726, 9.203, 9.47], [6.787, 8.155, 5.977], [8.529, 8.891, 4.252], [7.879, 1.134, 2.851], [0.032, 7.377, 9.042], [9.305, 3.399, 0.414]], "Si": [[0.531, 5.833, 9.296], [3.026, 8.7, 0.699], [3.958, 2.183, 4.172], [9.945, 3.859, 7.444], [4.587, 9.238, 8.357], [7.058, 6.553, 5.801], [2.016, 6.775, 5.542], [3.591, 8.453, 6.323], [5.445, 3.29, 8.644], [9.025, 7.999, 8.376], [3.618, 1.074, 9.958], [1.172, 0.837, 4.766], [9.651, 3.396, 4.311], [6.332, 0.816, 9.865], [8.415, 7.6, 3.237], [0.727, 9.327, 7.044], [0.155, 3.981, 1.356], [6.975, 1.441, 4.107], [3.667, 7.37, 3.122], [4.605, 4.557, 2.349], [9.439, 5.912, 5.422], [0.55, 6.214, 3.075], [1.23, 1.502, 7.99], [5.122, 3.96, 6.383], [8.012, 0.523, 1.359], [2.902, 2.899, 1.617], [2.476, 5.797, 1.026], [2.449, 4.405, 7.445], [9.084, 2.311, 9.513], [8.065, 9.252, 5.754], [6.238, 6.804, 1.453]]}}, "structure_relaxed_by_dft": {"cubic_cell_side_angstrom": 10.318, "positions_angstrom": {"Al": [[5.751, 0.625, 6.838], [0.059, 9.921, 10.107], [6.972, 8.673, 9.826], [4.789, 0.126, 2.163], [7.765, 2.324, 6.46], [3.504, 6.496, 8.795], [7.811, 5.431, 9.533], [0.304, 9.209, 2.373], [6.948, 4.566, 4.061]], "N": [[3.046, 7.084, 0.119], [9.729, 4.287, 5.772], [3.545, 3.411, 3.1], [9.876, 7.45, 2.449], [1.22, 3.169, 7.482], [4.185, 4.261, 7.839], [6.052, 5.183, 5.661], [9.505, 10.196, 1.375], [8.87, 2.577, 7.82], [5.308, 1.185, 3.745], [3.475, 7.508, 4.825], [3.486, 1.326, 1.288], [7.822, 1.472, 10.188], [0.505, 6.573, 4.78], [3.805, 8.839, 2.236], [1.973, 5.59, 8.478], [10.095, 4.498, 2.993], [4.216, 9.98, 6.766], [7.326, 0.549, 5.698], [9.518, 4.962, 8.665], [0.984, 0.597, 6.453], [6.206, 9.954, 8.533], [0.828, 5.364, 0.613], [4.353, 7.651, 7.711], [5.073, 1.928, 9.569], [6.033, 2.57, 7.097], [3.768, 9.68, 9.773], [7.825, 2.963, 4.631], [8.032, 6.183, 4.293], [6.369, 10.184, 0.984], [3.556, 4.394, 0.881], [2.23, 6.381, 2.645], [9.318, 8.865, 6.888], [1.863, 8.13, 6.576], [4.924, 6.249, 2.51]], "O": [[4.156, 3.081, 5.481], [5.741, 7.623, 0.164], [2.493, 5.248, 5.999], [0.998, 9.759, 8.574], [1.441, 9.195, 0.897], [2.63, 1.585, 8.794], [7.369, 5.766, 0.906], [0.844, 9.812, 3.922], [8.483, 6.398, 6.669], [2.681, 1.233, 4.384], [0.148, 1.433, 9.391], [0.137, 2.027, 4.29], [6.095, 3.974, 2.687], [7.655, 7.159, 8.844], [6.564, 4.31, 9.1], [1.286, 2.825, 1.454], [7.058, 7.87, 2.403], [8.719, 9.194, 9.466], [6.776, 8.149, 5.97], [8.514, 8.896, 4.243], [7.865, 1.148, 2.841], [0.039, 7.369, 9.02], [9.275, 3.396, 0.444]], "Si": [[0.526, 5.818, 9.281], [3.025, 8.682, 0.685], [3.956, 2.176, 4.168], [9.937, 3.841, 7.438], [4.598, 9.222, 8.335], [7.051, 6.547, 5.805], [2.019, 6.757, 5.529], [3.588, 8.446, 6.31], [5.431, 3.288, 8.653], [9.008, 7.988, 8.366], [3.606, 1.063, 9.948], [1.164, 0.829, 4.747], [9.633, 3.388, 4.304], [6.323, 0.823, 9.851], [8.404, 7.599, 3.236], [0.724, 9.309, 7.022], [0.149, 3.981, 1.366], [6.963, 1.44, 4.1], [3.662, 7.358, 3.113], [4.605, 4.543, 2.331], [9.434, 5.899, 5.421], [0.549, 6.21, 3.063], [1.221, 1.462, 7.985], [5.122, 3.956, 6.384], [8.001, 0.532, 1.356], [2.898, 2.887, 1.616], [2.475, 5.782, 1.016], [2.44, 4.386, 7.428], [9.063, 2.327, 9.509], [8.052, 9.25, 5.748], [6.23, 6.798, 1.46]]}}, "run_times": ["melt and quench on the learned potential PET-MAD-S 1.6 (with VASP's single points, to correct its pressure), 6 runs (96 to 101 atoms): 6,242 to 6,623 s each on 4 vCPUs (AMD EPYC).", "r²SCAN+rVV10 relaxation in VASP, 6 runs (96 to 101 atoms): 208 to 578 s each on 16 vCPUs (AMD EPYC).", "r²SCAN response to a field in VASP, 4 runs (96 to 98 atoms): 532 to 893 s each on 16 vCPUs (AMD EPYC, Intel Xeon).", "r²SCAN+rVV10 force constants in VASP, 4 runs (96 to 98 atoms): 426 to 963 s each on 16 vCPUs (AMD EPYC).", "r²SCAN+rVV10 elastic constants in VASP, 6 runs (96 to 101 atoms): 458 to 987 s each on 16 vCPUs (AMD EPYC, Intel Xeon).", "HSE06 levels in VASP, 4 runs (96 to 98 atoms): 93 to 128 s each on 16 vCPUs (AMD EPYC).", "r²SCAN optical spectrum in VASP, 4 runs (96 to 98 atoms): 290 to 512 s each on 16 vCPUs (AMD EPYC, Intel Xeon)."]}